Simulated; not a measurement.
{"formula": "SrZn2As2", "space_group": "P-3m1", "property": "surface energy and band edges", "of": {"face": "(1 0 -1 2)", "termination": "half a plane of Sr, with Zn at 0.20 Å beneath it as cut"}, "method": {"name": "r²SCAN on a slab, with HSE06 for the band edges that are marked so", "program": "dft", "known_error": "In our tests on ten faces, ionisation energies were on average 0.4 eV off in HSE06 and 0.8 in r²SCAN, and up to 1.1 and 1.7 too low (MgO), and seven faces' affinities 0.3 and 0.4 eV off on average, and up to 0.9 and 1.2; the surface energy is untested."}, "notes": ["The cut leaves half of one plane on each side, and a face that ends in a whole plane can have very different values.", "The slab is bare and stoichiometric. A learned potential (PET-OMat) chose its cut and starting positions, from which r²SCAN relaxed it, with its middle held. A reconstruction may have been missed."], "caution": "The crystal's structure or ground state is in some doubt; see the notes after the results.", "structure": {"cell": {"a": 4.214, "c": 7.271}, "sites": [["Sr", "1a", 0, 0, 0], ["Zn", "2d", "1/3", "2/3", 0.3713], ["As", "2d", "1/3", "2/3", 0.7278]], "relaxed_in": "r²SCAN", "starting_structure": "a calculated one from the Materials Project", "slab": {"atoms": 80, "thickness_A": 20.6, "surface_cell": {"a": 8.43, "b": 10.3, "gamma": 90.0}}}, "values": {"surface_energy_J_per_m2": 0.69, "ionisation_energy_eV": 3.16, "electron_affinity_eV": 2.44, "ionisation_energy_hse06_eV": 3.33, "electron_affinity_hse06_eV": 2.18, "gap_at_face_eV": 0.72, "tensile_surface_stress_averaged_over_directions_N_per_m": 0.2, "outer_atoms_move_out_from_slab_middle_A": {"Sr": -0.11}}, "ground_state": {"method": "r²SCAN", "program": "dft", "energy_above_hull_meV_per_atom": 0, "magnetic_order": "none"}, "notes_on_the_results": {"notes": ["The cut breaks 11.5 Sr–As (3.14 Å) and 4.6 Zn–As (2.54 Å) bonds per nm², besides 2.3 Zn–Zn (3.07 Å) contacts, for the two new faces together.", "Another cut of this face gives 0.62 J/m².", "The remaining notes are on the crystal's structure and ground state.", "Learned potentials relaxed some other structures of this formula and put them higher, and DFT didn't calculate them, so one may still be lower.", "At its size, the gap in r²SCAN is typically 20 to 40% too narrow, by our tests, and can be under half the real one."]}, "run_times": {"this_property": ["The learned potential PET-OMat, first guess at the structure, which DFT may not use (5 atoms): 7 s on 4 vCPUs (Intel Xeon).", "The learned potential PET-OMat, screening and relaxations of candidate slabs, 3 runs (at most 128 atoms): from 16 s (1 face) to 2.5 min (12 faces) on 16 vCPUs (AMD EPYC), summing to 3.3 min.", "r²SCAN relaxation in a fixed cell (25 atoms, 18 k-points, cell with vacuum, 4 steps): 94 s on 4 vCPUs (Intel Xeon Platinum 8259CL).", "r²SCAN single point, 4 runs: from 4 s (5 atoms, 245 k-points) to 70 s (25 atoms, 28 k-points, cell with vacuum) on 4 vCPUs, summing to 90 s.", "r²SCAN relaxation in a fixed cell, 6 runs (cell with vacuum): from 8 s (15 atoms, 36 k-points, 2 steps) to 98 s (80 atoms, 9 k-points, 5 steps) on 16 vCPUs, summing to 4.2 min.", "r²SCAN relaxation in a fixed cell (10 atoms, 36 k-points, cell with vacuum, 3 steps): 14 s on 4 vCPUs (Intel Xeon).", "r²SCAN single point, 6 runs (cell with vacuum): from 18 s (60 atoms, 4 k-points) to 87 s (60 atoms, 12 k-points) on 16 vCPUs, summing to 5.1 min.", "r²SCAN single point, 6 runs: from 6 s (10 atoms, 16 k-points, cell with vacuum) to 44 s (30 atoms, 8 k-points, cell with vacuum) on 4 vCPUs (Intel Xeon), summing to 2.3 min.", "r²SCAN single point with band energies, 3 runs (cell with vacuum): from 64 s (40 atoms, 21 k-points, bands at 21 k-points) to 2.4 min (80 atoms, 12 k-points, bands at 14 k-points) on 16 vCPUs (Intel Xeon), summing to 4.7 min.", "r²SCAN single point with band energies, 2 runs: 8 s (5 atoms, 196 k-points, bands at 1 k-point) and 31 s (15 atoms, 49 k-points, bands at 16 k-points, cell with vacuum) on 4 vCPUs (Intel Xeon).", "HSE06 single point with band energies (5 atoms, 196 k-points, bands at 2 k-points): 15 s on 16 vCPUs (Intel Xeon 6975P-C).", "HSE06 single point, 4 runs (cell with vacuum): from 12 s (10 atoms, 16 k-points) to 4.9 min (60 atoms, 4 k-points) on 16 vCPUs (Intel Xeon), summing to 7.6 min.", "Together these used 7.1 vCPU-hours.", "These runs were for 4 cuts of its faces together."]}}